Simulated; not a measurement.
{"formula": "ZrSiO4", "space_group": "I4_1/amd", "property": "point defect", "of": {"defect": "F on O's site"}, "method": {"name": "HSE06 supercell at one k-point, with the atoms relaxed from where r²SCAN left them after a search in PBEsol, and corrected for its size, with r²SCAN's changes of energy in a larger supercell of 252 atoms", "program": "VASP 6.6.1, with our DFT code for the band gap and the permittivities, and pydefect 0.10.1 for the correction", "known_error": "Twenty donors' levels were 0.13 eV from measured ones on average, but the eight deeper than 0.1 eV were 0.3 off and the worst 1.2; those tests had no larger supercell and no relaxation in the hybrid."}, "notes": ["Charges from +1 to −1 were calculated, in a supercell of 96 atoms whose images lie 11.1 Å apart. There, at one mean-value k-point, away from Γ, VASP relaxed nine defect structures with PBEsol, and then, with r²SCAN, the best at each charge that the defect held. A relaxation stops, often at its first step in the second functional, once it is predicted to gain under 4 meV more in the first or 8 meV in the second, and that gain is counted. One that runs out of steps may have up to 50 meV left. The size correction (after Kumagai and Oba) uses a static permittivity of 11.9 to 12.6 by axis.", "Only the nearest neighbours are listed, so longer bonds may be left out.", "The remaining notes are on the crystal's structure and ground state.", "The gap in r²SCAN is typically 20 to 30% too narrow, by our tests."], "caution": "Some of these results are doubtful; see the notes after them.", "values": {"host_band_gap_eV": 6.45, "stable_charges": [1, -1], "transition_levels": [{"charges": "+1/-1", "above_valence_band_eV": 5.41, "below_conduction_band_eV": 1.03}]}, "structure": {"origin_choice": 2, "cell": {"a": 6.624, "c": 5.989}, "sites": [["Zr", "4a", 0, 0.75, 0.125], ["Si", "4b", 0, 0.25, 0.375], ["O", "16h", 0, 0.066, 0.1959]], "relaxed_in": "r²SCAN", "starting_structure": "a measured one from the Crystallography Open Database"}, "ground_state": {"method": "r²SCAN", "program": "our DFT code", "energy_above_hull_meV_per_atom": 0, "magnetic_order": "none"}, "notes_on_the_results": {"notes": ["VASP then relaxed the perfect cell and four of the defect's structures in HSE06, on the same lattice. The perfect cell's atoms moved by up to 0.01 Å, which gained 0.01 eV, and the defect's structures were given the same moves beforehand. The valence-band top is the perfect cell's highest level, moved by r²SCAN's step from its k-point to the true top, and the gap of 6.4 eV is HSE06's by our DFT code.", "With r²SCAN, VASP also relaxed the states that are stable or nearly so in a larger supercell, of 252 atoms whose images lie 14.5 Å apart, and corrected them likewise. That changed their energies by +0.01 eV at +1, −0.02 eV at 0 and +0.01 eV at −1. HSE06 wasn't run in that cell, and its energies at those charges are given the same changes.", "As the Fermi level rises through the gap, the defect's charge goes from +1 to −1. (+1/−1) lies 5.41 eV above the valence-band top and 1.03 eV below the conduction-band bottom. It takes more than one electron at once (negative U), and there the charge 0 lies 0.41 eV higher.", "Counting from the valence-band top, the study from r²SCAN's energies, in the same gap, has (+1/0) at 5.27 eV; (0/−1) unsettled at 5.51 eV. That study's energy at a charge of 0 isn't plain r²SCAN's, whose self-interaction tends to spread a carrier. The trapped electron's energy is taken from its orbital, as calculated in the same structure without that carrier.", "At a charge of +1, it has 1 Si at 1.68 Å and 2 Zr at 2.31 to 2.53 Å, where O had 1 Si at 1.62 Å and 2 Zr at 2.14 to 2.27 Å. At a charge of −1, it has 2 Zr at 2.08 to 2.23 Å and 2 O at 2.40 to 2.50 Å, where O had 1 Si at 1.62 Å, 2 Zr at 2.14 to 2.27 Å and 2 O at 2.43 to 2.50 Å (of which 1 Si is now 2.78 Å away), and one Si atom has moved 1.1 Å away from the defect's site.", "The defect's own relaxation in HSE06 gained 0.01 eV at +1, 0.00 eV at 0 and 0.01 eV at −1. With self-interaction taken out, the study in r²SCAN traps an electron 1.17 eV from the conduction-band bottom, at a charge of 0. Methods can differ by half an eV or more on such a carrier, even on one structure.", "The following capture's numbers are only for information, and aren't settled, since one of its two states isn't counted as stable. At a charge of −1 the defect can capture a hole from the valence-band top, which frees 5.01 eV. The atoms then move, by 6.1 amu^½ Å in mass-weighted distance, and give 2.05 eV to phonons, so the emission peaks at 2.96 eV. Of that relaxation, 0.28 eV is the correction for the cell's size, mostly for the ions' polarisation beyond it. The motion and its forces are only those within the cell. By the forces that set off that motion, the phonons' mean energy is 74 meV, and so the Huang–Rhys factor is 28. That makes the band 0.92 eV wide at half its height in the cold, and 0.97 eV at 300 K. The two states' parabolas cross 1.1 eV up, which is the classical barrier to capture without light. Any error in HSE06's gap passes into these energies. This capture is at the level (0/−1), 5.01 eV above the valence-band top and 1.44 eV below the conduction-band bottom. That isn't among the levels above, since the state at a charge of 0 misses being stable by 0.41 eV where it comes nearest. In that state, with one unpaired electron and 93% of the atoms' spin on one Zr, it has 1 Si at 1.65 Å and 2 Zr at 2.31 to 2.50 Å, where O had 1 Si at 1.62 Å and 2 Zr at 2.14 to 2.27 Å.", "HSE06 often makes so wide a gap too narrow, by a few tenths of an eV or, in the widest, by over 2 eV, so levels may lie further from one edge or both than is given, and one just inside the true gap may be missed."]}, "run_times": {"this_property": ["Our DFT code, r²SCAN single point (12 atoms, 4×4×4 k-mesh): 5 s on 4 vCPUs (AMD EPYC).", "Our DFT code, HSE06 single point with band energies (12 atoms, 45 k-points, bands at 5 k-points): 21 s on 16 vCPUs (AMD EPYC).", "Our DFT code, r²SCAN single point with band energies (12 atoms, 192 k-points, bands at 4 k-points): 8 s on 4 vCPUs (AMD EPYC).", "Our DFT code, r²SCAN DFPT Γ-point phonons, permittivity and Born charges with their ground state (12 atoms, 4×4×4 k-mesh, further k-points of its own for the field's response): 8 s on 16 vCPUs (AMD EPYC).", "pydefect, finite-size charge corrections, 20 runs: 2 to 4 s each on 4 vCPUs, summing to 47 s.", "Its runs, timed or not, include those on the perfect crystal, and the semilocal search for the defect's structures."]}}